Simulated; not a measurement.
{"formula": "Nb2O5", "space_group": "C2/c", "property": "a dopant's or impurity's charge states, levels and formation energy", "of": {"defect": "interstitial B"}, "series": ["Guests between the atoms in Nb2O5 (C2/c)", "B between the atoms in different crystals"], "results": {"r²SCAN": {"method": {"name": "r²SCAN supercell at one k-point, searched from several starting structures in PBEsol, corrected for its size, and set against HSE06's band edges, with the energies of the states that are stable or nearly so from a larger supercell of 168 atoms", "program": "VASP 6.6.1 for the supercells and the alignment of the band edges, and our DFT code for the host's permittivities, gap in HSE06 and competing phases, with our own scripts for the search, the relaxations and the size correction", "known_error": "As it's run here, against 10 measured levels of interstitials (all in Si or Ge), this method was 0.08 eV off on average, or 7% of the gap (18% at worst), where guessing mid-gap is 27% off. Any that it didn't find in the gap (2) count as at its edge. That passed our mark. The tests of the method as it's run here weren't blind: the calculation, and our rules for which values count, were refined after results on those cases had been seen, though nothing was fitted to them. Formation energies were checked only for 8 interstitial 3d metals in Si, and were 0.43 eV (16%) from measured ones on average, and mostly too low.", "formation_energies": "They are VASP's, all raised by 0.24 eV, which is our DFT code's difference from it on single points at a charge of +3, each with its own elements. That is because VASP's PAW files here are lighter."}, "values": {"host_band_gap_in_HSE06_eV": 4.06, "stable_charges": [3, 2, 1], "further_charges_may_be_stable": true, "transition_levels": [{"charges": "+3/+2", "rests_on": "the carrier's orbital in the distorted cell without it, which avoids self-interaction", "above_valence_band_eV": 3.33, "below_conduction_band_eV": 0.73, "kind": "electron localised at the defect"}, {"charges": "+2/+1", "above_valence_band_eV": null, "below_conduction_band_eV": null}], "formation_energy_with_fermi_level_at_valence_band_top_eV": {"+3": -8.89, "+2": -5.56, "+1": null}, "formation_energy_with_fermi_level_in_mid_gap_eV": -2.8, "growth_for_these_energies": {"favours_the_defect": "most", "chemical_potentials_from_elements_at_0_K_eV": {"B": -1.87}, "in_equilibrium_with": ["solid NbBO₄ from the Materials Project", "solid Nb₁₂O₂₉ from the Materials Project"]}, "unpaired_electrons": {"+3": 0, "+2": 1}, "capture_of_a_carrier": {"charge_before": 2, "captures": "hole", "zero_phonon_line_eV": 3.33, "relaxation_energy_eV": 0.61, "mean_phonon_energy_meV": 93, "huang_rhys_factor": 6.6, "classical_barrier_to_nonradiative_capture_eV": 3.02, "emission_peak_if_radiative_eV": 2.72, "emission_width_at_300_K_eV": 0.58}}, "bader_charges": {"method": "Bader's partition of r²SCAN's density in our DFT code, on VASP's structures and spins, in units of e. They are usually much smaller than formal charges.", "by_the_cell's_charge": {"+3": {"guest": 2.44, "nearest_neighbours": [{"element": "O", "count": 3, "mean_charge": -1.47, "in_the_perfect_crystal": -1.09}]}}}, "second_code": {"method": "Our DFT code repeated the stable states in r²SCAN as single points on VASP's structures and spins, with its own PAW files and its own energies of the elements. It then searched each for a lower electronic state, with the spin free and the atoms held. The structures, the band edges, any change in a larger supercell and any hydrogen-like estimate are taken from the first calculation, so those aren't checked. For a localised carrier only the closed shell at its structure was repeated, since its energy is taken from that.", "levels_above_valence_band": {"(+3/+2)": {"VASP_eV": 3.33, "dft_eV": 3.35, "difference_as_percent_of_the_gap": 0.6}}, "formation_energy_from_the_elements_in_mid_gap": {"VASP_eV": -4.91, "dft_eV": -4.67, "difference_as_percent": 4.9}, "search_by_charge": {"+3": "It found no state more than 0.05 eV lower."}}}, "HSE06": {"method": {"name": "HSE06 supercell at one k-point, with the atoms relaxed from where r²SCAN left them after a search in PBEsol, and also from where the other hybrid did, and corrected for its size, with r²SCAN's changes of energy in a larger supercell of 168 atoms", "program": "Our DFT code, after the semilocal runs in VASP 6.6.1, with our own scripts for the search, the relaxations and the size correction", "known_error": "As it's run here, against 9 measured levels of interstitials (all in Si or Ge), this method was 0.13 eV off on average, or 12% of the gap (28% at worst), where guessing mid-gap is 26% off. Any that it didn't find in the gap (2) count as at its edge. That missed our pass mark, since it lacked over a fifth of the levels. It gave no value for 1 more. The tests of the method as it's run here weren't blind: the calculation, and our rules for which values count, were refined after results on those cases had been seen, though nothing was fitted to them."}, "values": {"host_band_gap_eV": 4.08, "stable_charges": [3, 2, 1, 0], "further_charges_may_be_stable": true, "transition_levels": [{"charges": "+3/+2", "above_valence_band_eV": 3.41, "below_conduction_band_eV": 0.67}, {"charges": "+2/+1", "above_valence_band_eV": 3.78, "below_conduction_band_eV": 0.3}, {"charges": "+1/0", "above_valence_band_eV": null, "below_conduction_band_eV": null}], "capture_of_a_carrier": {"charge_before": 2, "captures": "hole", "zero_phonon_line_eV": 3.41, "relaxation_energy_eV": 0.83, "mean_phonon_energy_meV": 94, "huang_rhys_factor": 8.8, "classical_barrier_to_nonradiative_capture_eV": 2.01, "emission_peak_if_radiative_eV": 2.58, "emission_width_at_300_K_eV": 0.67}}}, "DD-RSH-CAM": {"method": {"name": "DD-RSH-CAM supercell at one k-point, with the atoms relaxed from where r²SCAN left them after a search in PBEsol, and also from where the other hybrid did, and corrected for its size, with r²SCAN's changes of energy in a larger supercell of 168 atoms", "program": "Our DFT code, after the semilocal runs in VASP 6.6.1, with our own scripts for the search, the relaxations and the size correction", "known_error": "As it's run here, against 9 measured levels of interstitials (all in Si or Ge), this method was 0.23 eV off on average, or 20% of the gap (54% at worst), and mostly too high, where guessing mid-gap is 26% off. Any that it didn't find in the gap (2) count as at its edge. That missed our pass mark, since it lacked over a fifth of the levels. It gave no value for 1 more. The tests of the method as it's run here weren't blind: the calculation, and our rules for which values count, were refined after results on those cases had been seen, though nothing was fitted to them."}, "values": {"host_band_gap_eV": 4.82, "stable_charges": [3, 2, 1, 0], "further_charges_may_be_stable": true, "transition_levels": [{"charges": "+3/+2", "above_valence_band_eV": 3.83, "below_conduction_band_eV": 0.99}, {"charges": "+2/+1", "above_valence_band_eV": 4.2, "below_conduction_band_eV": 0.61}, {"charges": "+1/0", "above_valence_band_eV": null, "below_conduction_band_eV": null}], "capture_of_a_carrier": {"charge_before": 2, "captures": "hole", "zero_phonon_line_eV": 3.83, "relaxation_energy_eV": 0.92, "mean_phonon_energy_meV": 96, "huang_rhys_factor": 9.7, "classical_barrier_to_nonradiative_capture_eV": 2.28, "emission_peak_if_radiative_eV": 2.9, "emission_width_at_300_K_eV": 0.72}}}}, "formation_energy_from_the_elements_in_mid_gap": {"about": "The guest comes from its element at 0 K, and any atom that it replaces returns to its own, so no compound limits their chemical potentials. The Fermi level is in the middle of HSE06's gap, and each method has its own lowest charge there. The elements have r²SCAN's structures and magnetic orders in each method, but for weak moments and moves worth under 0.05 eV, and any change that r²SCAN found in a larger supercell is added in each. Unless it's noted otherwise, the r²SCAN and rev-vdW-DF2 values are VASP's, shifted by our DFT code's difference from it on single points in r²SCAN. The HSE06 value comes from the same code and supercells as its levels, with no dispersion forces. The rev-vdW-DF2 value comes from single points in VASP on r²SCAN's structures and spins, at each charge within 0.5 eV of the lowest in r²SCAN. HSE06's and rev-vdW-DF2's formation energies haven't been checked against measurements. The shift of VASP's values is 0.24 eV upwards.", "r²SCAN": {"program": "VASP, shifted towards our DFT code", "charge": 3, "energy_eV": -4.67}, "HSE06": {"program": "our DFT code", "charge": 3, "energy_eV": -4.7, "by_charge_with_fermi_level_at_valence_band_top_eV": {"+3": -10.82, "+2": -7.42, "+1": -3.64}}, "rev-vdW-DF2": {"program": "VASP, shifted towards our DFT code", "charge": 3, "energy_eV": -4.29}, "agreement": {"on_the_sign": "they agree", "spread_eV": 0.41, "spread_as_percent_of_the_mean_size": 9}}, "explaining_quantities": {"about": "These are for the first supercell, and the charges that came out stable, except those whose energy is only an estimate. Each functional relaxes from the last one's structure, and stops once it's predicted to gain under 8 meV more (16 in r²SCAN, after its first step), so distances may be a few hundredths of an Å off its own minimum, or still the last one's. One k-point can split bonds that should be equal, by as much as 6% for a soft centre in a narrow gap, and so a splitting of that size doesn't show a real distortion. A guest's move off its site may be false too. Orbitals are Kohn–Sham ones at the supercell's one k-point, which misses the band edges, and count from that functional's own valence-band top with no correction for the cell's charge, so they aren't transition levels. The nearest atoms needn't all be bonded.", "host_band_edges_on_r²SCAN's_structure_with_the_mean_potentials_aligned": {"r²SCAN": {"valence_band_top_eV": 0.0, "conduction_band_bottom_eV": 3.01}, "HSE06": {"valence_band_top_eV": -0.7, "conduction_band_bottom_eV": 3.36}}, "host_static_permittivity_in_r²SCAN_principal_values": [17.1, 30.3, 58.0], "r²SCAN": {"moments_and_shares": "within VASP's atomic spheres", "by_charge": {"+3": {"nearest_atoms_Å": {"O": [1.36, 1.37, 1.4, 2.79]}, "largest_move_of_a_host_atom_Å": 0.48, "the_cell's_moment_μB": 0, "highest_filled_orbital": {"eV": -0.09, "percent_on_the_guest": 0}, "lowest_empty_orbital": {"eV": 3.05, "percent_on_the_guest": 0}}, "+2": {"nearest_atoms_Å": {"O": [1.36, 1.37, 1.41, 2.8]}, "largest_move_of_a_host_atom_Å": 0.49, "percent_of_the_trapped_carrier_on_the_guest": 0}}}, "HSE06": {"moments_and_shares": "Hirshfeld's and Voronoi's, in our DFT code", "by_charge": {"+3": {"nearest_atoms_Å": {"O": [1.38, 1.38, 1.42, 2.79]}, "largest_move_of_a_host_atom_Å": 0.55, "the_cell's_moment_μB": 0, "highest_filled_orbital": {"eV": -0.13, "percent_on_the_guest": 0}, "lowest_empty_orbital": {"eV": 4.23, "percent_on_the_guest": 0}}, "+2": {"nearest_atoms_Å": {"O": [1.37, 1.38, 1.42, 2.81]}, "largest_move_of_a_host_atom_Å": 0.58, "the_cell's_moment_μB": 1, "moment_on_the_guest_μB": 0.01, "highest_filled_orbital": {"eV": 2.98, "percent_on_the_guest": 0}, "lowest_empty_orbital": {"eV": 4.24, "percent_on_the_guest": 0}}}}, "DD-RSH-CAM": {"moments_and_shares": "Hirshfeld's and Voronoi's, in our DFT code", "by_charge": {"+3": {"nearest_atoms_Å": {"O": [1.38, 1.38, 1.42, 2.79]}, "largest_move_of_a_host_atom_Å": 0.58, "the_cell's_moment_μB": 0, "highest_filled_orbital": {"eV": -0.12, "percent_on_the_guest": 0}, "lowest_empty_orbital": {"eV": 5.01, "percent_on_the_guest": 0}}, "+2": {"nearest_atoms_Å": {"O": [1.37, 1.38, 1.41, 2.81]}, "largest_move_of_a_host_atom_Å": 0.61, "the_cell's_moment_μB": 1, "moment_on_the_guest_μB": 0.01, "highest_filled_orbital": {"eV": 2.97, "percent_on_the_guest": 0}, "lowest_empty_orbital": {"eV": 5.02, "percent_on_the_guest": 0}}, "+1": {"nearest_atoms_Å": {"O": [1.36, 1.37, 1.41, 2.82]}, "largest_move_of_a_host_atom_Å": 0.6, "the_cell's_moment_μB": 0, "highest_filled_orbital": {"eV": 2.95, "percent_on_the_guest": 0}, "lowest_empty_orbital": {"eV": 5.04, "percent_on_the_guest": 0}}}}}, "structure": {"host": {"relaxed_in": "r²SCAN", "relaxed_by": "our DFT code", "cell": {"a": 12.795, "b": 4.893, "c": 5.577, "beta": 104.55}, "sites": [["Nb", "8f", 0.1403, 0.2423, 0.2512], ["O", "4e", 0, 0.1056, 0.25], ["O", "8f", 0.1099, 0.4453, 0.9734], ["O", "8f", 0.2055, 0.07, 0.6279]], "starting_structure": "a measured one from the Crystallography Open Database"}, "defect_in_r²SCAN": {"supercell_vectors_Å": [[6.397, -7.339, 0.03], [-7.823, -2.446, 5.362], [-4.971, -7.339, -5.421]], "the_16_nearest_atoms_from_the_guest_by_charge_Å": {"+3": [["O", 0.8, 0.64, 0.9], ["O", -0.8, 0.65, -0.9], ["O", 0.0, -1.4, -0.01], ["O", -1.8, 1.49, 1.52], ["O", 1.81, 1.47, -1.54], ["O", -0.69, -0.75, 2.71], ["O", 0.7, -0.78, -2.71], ["O", -2.79, -0.89, 0.64], ["O", 2.79, -0.89, -0.64], ["Nb", -1.06, -0.14, -2.83], ["Nb", 1.08, -0.11, 2.84], ["Nb", 1.84, -2.46, 0.01], ["Nb", -1.8, 2.51, 0.0], ["Nb", 1.84, 2.51, -0.02], ["Nb", -1.87, -2.5, -0.02], ["O", 0.01, 3.14, 0.0]], "+2": [["O", -0.81, 0.66, -0.88], ["O", 0.82, 0.65, 0.89], ["O", 0.0, -1.41, -0.01], ["O", -1.8, 1.51, 1.53], ["O", 1.82, 1.5, -1.54], ["O", -0.7, -0.74, 2.7], ["O", 0.76, -0.79, -2.71], ["O", -2.78, -0.88, 0.64], ["O", 2.8, -0.89, -0.66], ["Nb", 1.08, -0.1, 2.83], ["Nb", -1.07, -0.17, -2.84], ["Nb", -1.79, 2.48, -0.01], ["Nb", 1.85, -2.47, 0.0], ["Nb", -1.88, -2.49, -0.03], ["Nb", 1.84, 2.52, -0.03], ["O", 0.0, 3.15, -0.01]]}}}, "notes": {"on all the methods": ["Charges from +3 to −1 were calculated, in a supercell of 70 atoms whose images lie 9.7 Å apart. There, at one mean-value k-point, away from Γ, VASP relaxed 86 defect structures with PBEsol, and then, with r²SCAN, the best at each charge that the defect held. A relaxation stops, often at its first step in the second functional, once it is predicted to gain under 4 meV more in the first or 8 meV in the second (16 after its first step), and that gain is counted. One that runs out of steps may have up to 50 meV left. The size correction (after Kumagai and Oba) uses a static permittivity of 17 to 58 by axis. Of the structures in PBEsol, 36 began from random places, at charges of +3, +2 and +1, and 20 of these came to no usable end. Where PBEsol left other forms near the best there, the lowest few were relaxed in r²SCAN too. Last, six in PBEsol began from the best structure of a nearby charge. That stage, with its finds carried to nearby charges, lowered the first supercell's own state by 0.74 eV at +3, 0.69 eV at +2 and 0.62 eV at +1.", "Only its likeliest places and some random ones were calculated, so a lower one may have been missed.", "A guest that takes a host atom's site, and leaves that atom between the others, can count as this defect too, but the search often misses such forms. The values aren't compared with those of the two as separate defects, which may cost less.", "Only the nearest neighbours are listed, so longer bonds may be left out.", "Every value leaves out spin–orbit coupling, which in r²SCAN hardly changes the host's gap.", "The host was relaxed with its symmetry kept. On a coarser k-mesh that both codes took, VASP's gap with the supercell's PAW files differs from our DFT code's in HSE06 by −0.085 eV (−2.1%), and in DD-RSH-CAM by −0.088 eV (−1.8%). The conduction-band bottom is set by our DFT code's gap, so depths below it from VASP's cells would change by as much against VASP's own.", "DD-RSH-CAM's share of exact exchange comes from the electronic permittivity in r²SCAN, and wasn't made self-consistent.", "The search can still miss a lower structure. In 91 settled defects of a random sample, twelve further random starting structures at each charge that they held lowered the least energy at some Fermi level by over 0.1 eV in 11, in r²SCAN's first supercell. The median of those falls was 0.4 eV (17% of the gap), and the largest 1.9 eV. Counting unstable charges too, 27 of 424 states fell by over 0.1 eV. This record's values include no such further random structures.", "To scale any error here, 0.1 eV is 2.5% of this crystal's gap in HSE06. The tests and other runs of ours that the methods' notes cite mostly used earlier builds of the programs."], "on r²SCAN": ["Aligned by the mean electrostatic potential, HSE06's valence-band top lies 0.70 eV below r²SCAN's, and its conduction-band bottom 0.35 eV above r²SCAN's, whose gap is 3.01 eV with the supercell's settings. Unless it is said below, a deep level stays put while those edges move, so its depth changes by that edge's shift.", "With r²SCAN, VASP also relaxed the states that are stable or nearly so in a larger supercell, of 168 atoms whose images lie 12.8 Å apart, and corrected them likewise. That changed their energies by +0.19 eV at +3 and +0.02 eV at +2 with the electron trapped. The results include those changes, while the structures are the first cell's. Any other charge takes the change of the nearest one that was repeated without a trapped carrier. Counting from the valence-band top, the first cell alone gave (+3/+2) at 3.49 eV; (+2/+1) not settled; (+1/0) not settled. A still larger cell might move (+3/+2) and the formation energy by up to as much again, either way.", "At the level (+3/+2) the electron is localised on a single Nb (one with 6 O neighbours). Its energy is taken from the orbital that it fills, in the distorted cell with that orbital empty, since r²SCAN would spread it out, and moves with the conduction-band bottom from r²SCAN to HSE06. The level (+2/+1) isn't given: a further electron may well be held like the one before it, but this method can't show how deeply. It isn't known whether the defect can turn negative.", "At a charge of +3, it has 3 O at 1.36 to 1.40 Å. At a charge of +2 the defect has the localised electron. 65% of its orbital is on one Nb, with 9% on another Nb nearby. The first Nb's 6 bonds to O, of 1.88 to 2.12 Å, lengthen by between 0.01 and 0.06 Å.", "From its element at 0 K, whatever else that would form, it costs 1.87 eV less.", "At a charge of +2 the defect can capture a hole from the valence-band top, which frees 3.33 eV. The atoms then move, by 1.1 amu^½ Å in mass-weighted distance, and give 0.61 eV to phonons, so the emission peaks at 2.72 eV. That relaxation includes its change of −0.08 eV from the first supercell to the larger one in r²SCAN, since that cell changed the two charges' energies unequally. Of the first supercell's 0.69 eV, 0.36 eV is the correction for the cell's size, mostly for the ions' polarisation beyond it. The motion and its forces are only those within the cell. By the forces that set off that motion, the phonons' mean energy is 93 meV, and so the Huang–Rhys factor is 6.6. That makes the band 0.56 eV wide at half its height in the cold, and 0.58 eV at 300 K. The two states' parabolas cross 3.0 eV up, which is the classical barrier to capture without light. Any error in HSE06's gap passes into these energies. Stiff modes rule the phonons' mean energy, so the Huang–Rhys factor is a lower bound. The hole is taken from its band's edge, though by this method it first traps itself in this crystal, by 0.42 eV, which would lower the zero-phonon line by as much. In our tests of an earlier version of this method in GaN, emission peaks were 0.15 to 0.9 eV too low, or 4 to 26% of its gap.", "These further numbers aren't settled. States at a charge of +1 and 0 aren't counted, since this method can't put a further, loosely held electron on the same footing as the trapped first one. If they are counted, then by r²SCAN's own states, at +3, +2, +1, 0 and −1, without the trapped one, (+2/+1) lies 0.05 eV inside the conduction band, and (+1/0) lies 1.53 eV inside the conduction band. A carrier in a wide orbital is counted from its band edge there, and moves with it from r²SCAN to HSE06. The energy of so spread an electron depends on the cell. At its one k-point, the perfect crystal's lowest empty level lies 0.09 eV above the conduction-band bottom.", "Whether a charge more negative than +1 is stable isn't known, since that turns on an energy that this method can't give.", "These numbers aren't settled, and are only for information. With the Fermi level at the valence-band top, the formation energy came out at −1.57 eV or less at a charge of +1 and 2.48 eV or less at 0. A bound isn't a run's energy, but that of the next charge with a weakly bound carrier added.", "O₂ is taken as no richer than at 1000 K and 1 bar, and all else is at 0 K. With the Fermi level less than 2.96 eV above the valence-band top its energy is below zero, so it would form until it had pushed the Fermi level back.", "In such a compound of Nb, HSE06's gap may be too wide as well as too narrow, and the levels' depths err with it. The edges' error also passes into the formation energies of charged states, and of those with a shallow or localised carrier.", "The chemical potentials rest on energies at 0 K in r²SCAN, by our DFT code, of the elements, the host and any competing phases, each relaxed within its symmetry and searched for lower magnetic states in small cells. Those phases were picked from lists of known and predicted crystals by earlier calculations and learned potentials' estimates, so one may have been missed. Unmeasured cells that seem to be only the host with a little of the guest weren't counted."], "on HSE06": ["Our DFT code then relaxed the perfect cell and seven of the defect's structures in HSE06, on the same lattice. The perfect cell's atoms moved by up to 0.11 Å, which gained 1.05 eV, and the defect's structures were given the same moves beforehand. The valence-band top and the gap of 4.08 eV are HSE06's by our DFT code for the crystal's own cell, whose atoms were relaxed likewise, but on a k-mesh and with its symmetry kept. That widened the gap by 0.02 eV.", "At each structure's end our DFT code searched for a lower electronic state, with the net spin free. The atoms were held in that search, so it can miss a state that is lower only once they have moved. At a charge of +1 the state that counts is that search's, with two unpaired electrons, and lies 0.74 eV below the state with no net spin from which the search began, which is part of its gain on relaxing. At a charge of −1 the state that counts is that search's, with opposed moments and no net spin, and lies 0.05 eV below the state with no net spin from which the search began, which is part of its gain on relaxing.", "At a charge of +1 the defect was also relaxed from the structure and spin that it has in DD-RSH-CAM, which gave no clearly lower state that it holds tightly.", "With r²SCAN, VASP also relaxed the states that are stable or nearly so in a larger supercell, of 168 atoms whose images lie 12.8 Å apart, and corrected them likewise. That changed their energies by +0.19 eV at +3 and +0.02 eV at +2. HSE06 wasn't run in that cell, and its energies at those charges are given the same changes. A still larger cell might move a level by up to as much again, either way. Any other charge takes the change of the nearest one that was repeated without a trapped carrier. Where its own electron is spread and not trapped, that state takes the change of the one without it.", "As the Fermi level rises through the gap, the defect's charge goes from +3 to +2, then +1, then 0. (+3/+2) lies 3.41 eV above the valence-band top and 0.67 eV below the conduction-band bottom. (+2/+1) lies 3.78 eV above the valence-band top and 0.30 eV below the conduction-band bottom. (+1/0) isn't settled: at a charge of 0, a further electron may well be held like the one before it, but this method can't show by how much. It isn't known whether the defect can turn negative.", "Counting from the valence-band top, the study from r²SCAN's energies, in HSE06's gap of 4.06 eV on r²SCAN's structure, has (+3/+2) at 3.33 eV; (+2/+1) not settled; (+1/0) not settled. That study's energy at a charge of +2 isn't plain r²SCAN's, whose self-interaction tends to spread a carrier. The trapped electron's energy is taken from its orbital, as calculated in the same structure without that carrier. Not all of that study's levels are settled.", "The defect's own relaxation in HSE06 gained 0.35 eV at +3, 0.40 eV at +2, 1.10 eV at +1, 0.32 eV at 0 and 0.40 eV at −1. With self-interaction taken out, the study in r²SCAN traps an electron 0.73 eV from the conduction-band bottom, at a charge of +2. Methods can differ by half an eV or more on such a carrier, even on one structure.", "At a charge of +2 the defect can capture a hole from the valence-band top, which frees 3.41 eV. The atoms then move, by 1.2 amu^½ Å in mass-weighted distance, and give 0.83 eV to phonons, so the emission peaks at 2.58 eV. Of that relaxation, 0.31 eV is the correction for the cell's size, mostly for the ions' polarisation beyond it. The motion and its forces are only those within the cell. By the forces that set off that motion, the phonons' mean energy is 94 meV, and so the Huang–Rhys factor is 8.8. That makes the band 0.66 eV wide at half its height in the cold, and 0.67 eV at 300 K. The two states' parabolas cross 2.0 eV up, which is the classical barrier to capture without light. Any error in HSE06's gap passes into these energies. Stiff modes rule the phonons' mean energy, so the Huang–Rhys factor is a lower bound. This hybrid's light, as it's calculated here, wasn't checked against measurement.", "These further numbers aren't settled. By HSE06's own states, at +3, +2, +1, 0 and −1, (+1/0) lies 2.11 eV inside the conduction band.", "In such a compound of Nb, HSE06's gap may be too wide as well as too narrow, and the levels' depths err with it."], "on DD-RSH-CAM": ["Our DFT code then relaxed the perfect cell and seven of the defect's structures in DD-RSH-CAM, on the same lattice. The perfect cell's atoms moved by up to 0.15 Å, which gained 1.88 eV, and the defect's structures were given the same moves beforehand. The valence-band top and the gap of 4.82 eV are DD-RSH-CAM's by our DFT code for the crystal's own cell, whose atoms were relaxed likewise, but on a k-mesh and with its symmetry kept. That hardly changed the gap. DD-RSH-CAM's share of exact exchange falls from 100% at short range to 18% at long range, which is the inverse of the crystal's electronic permittivity, and is half way between at 0.3 Å. Where a band edge is made of d levels whose shell isn't full, DD-RSH-CAM's gap can be far too wide: by 1 to 3 eV in the monoxides from MnO to NiO (Liu et al., 2020, J. Phys.: Condens. Matter 32, 015502). In our tests it is 0.7 eV too wide in TiO₂, whose shell is empty, and in LiCoO₂, whose cobalt has no moment, it is 6.5 eV where HSE06 gives 4.2.", "At each structure's end our DFT code searched for a lower electronic state, with the net spin free. The atoms were held in that search, so it can miss a state that is lower only once they have moved. At a charge of +1 the state that counts is that search's, with opposed moments and no net spin, and lies 1.01 eV below the state with no net spin from which the search began, which is part of its gain on relaxing. At a charge of −1 the state that counts is that search's, with opposed moments and no net spin, and lies 0.15 eV below the state with no net spin from which the search began, which is part of its gain on relaxing.", "At a charge of +1 the defect was also relaxed from the structure and spin that it has in HSE06, which gave no clearly lower state that it holds tightly.", "With r²SCAN, VASP also relaxed the states that are stable or nearly so in a larger supercell, of 168 atoms whose images lie 12.8 Å apart, and corrected them likewise. That changed their energies by +0.19 eV at +3 and +0.02 eV at +2. DD-RSH-CAM wasn't run in that cell, and its energies at those charges are given the same changes. A still larger cell might move a level by up to as much again, either way. Any other charge takes the change of the nearest one that was repeated without a trapped carrier. Where its own electron is spread and not trapped, that state takes the change of the one without it.", "As the Fermi level rises through the gap, the defect's charge goes from +3 to +2, then +1, then 0. (+3/+2) lies 3.83 eV above the valence-band top and 0.99 eV below the conduction-band bottom. (+2/+1) lies 4.20 eV above the valence-band top and 0.61 eV below the conduction-band bottom. (+1/0) isn't settled: at a charge of 0, its electron might trap itself in so polar a crystal, and no distortion that would trap it was calculated. It isn't known whether the defect can turn negative.", "Counting from the valence-band top, the study from r²SCAN's energies, in HSE06's gap of 4.1 eV, has (+3/+2) at 3.33 eV; (+2/+1) not settled; (+1/0) not settled. That puts (+3/+2) 0.73 eV below HSE06's conduction-band bottom. That study's energy at a charge of +2 isn't plain r²SCAN's, whose self-interaction tends to spread a carrier. The trapped electron's energy is taken from its orbital, as calculated in the same structure without that carrier. Not all of that study's levels are settled.", "The defect's own relaxation in DD-RSH-CAM gained 0.75 eV at +3, 0.83 eV at +2, 1.78 eV at +1, 0.72 eV at 0 and 0.75 eV at −1. With self-interaction taken out, the study in r²SCAN traps an electron 0.73 eV from the conduction-band bottom, at a charge of +2. Methods can differ by half an eV or more on such a carrier, even on one structure.", "At a charge of +2 the defect can capture a hole from the valence-band top, which frees 3.83 eV. The atoms then move, by 1.3 amu^½ Å in mass-weighted distance, and give 0.92 eV to phonons, so the emission peaks at 2.90 eV. Of that relaxation, 0.31 eV is the correction for the cell's size, mostly for the ions' polarisation beyond it. The motion and its forces are only those within the cell. By the forces that set off that motion, the phonons' mean energy is 96 meV, and so the Huang–Rhys factor is 9.7. That makes the band 0.70 eV wide at half its height in the cold, and 0.72 eV at 300 K. The two states' parabolas cross 2.3 eV up, which is the classical barrier to capture without light. Any error in DD-RSH-CAM's gap passes into these energies. Stiff modes rule the phonons' mean energy, so the Huang–Rhys factor is a lower bound. This hybrid's light, as it's calculated here, wasn't checked against measurement.", "These further numbers aren't settled. By DD-RSH-CAM's own states, at +3, +2, +1, 0 and −1, (+1/0) lies 2.01 eV inside the conduction band."]}, "run_times": ["HSE06 single point, with a search for lower states, in our DFT code, 2 runs (70 to 71 atoms): 261 to 700 s each on 8 vCPUs (Intel Xeon).", "HSE06 relaxation, with a search for lower states, in our DFT code, 8 runs (70 to 71 atoms): 254 to 2,980 s each on 8 vCPUs (AMD EPYC, Intel Xeon).", "HSE06 band edges of the host in our DFT code (14 atoms): 23 s on 16 vCPUs (AMD EPYC).", "HSE06 relaxation of the host's own cell in our DFT code (14 atoms): 71 s on 8 vCPUs (AMD EPYC).", "HSE06 band edges of the host in our DFT code (14 atoms): 105 s on 8 vCPUs (Intel Xeon).", "DD-RSH-CAM single point, with a search for lower states, in our DFT code, 2 runs (70 to 71 atoms): 525 to 759 s each on 8 vCPUs (Intel Xeon).", "DD-RSH-CAM relaxation, with a search for lower states, in our DFT code, 8 runs (70 to 71 atoms): 1,022 to 5,667 s each on 8 vCPUs (AMD EPYC, Intel Xeon).", "DD-RSH-CAM band edges of the host in our DFT code (14 atoms): 26 s on 16 vCPUs (AMD EPYC).", "DD-RSH-CAM relaxation of the host's own cell in our DFT code (14 atoms): 243 s on 8 vCPUs (Intel Xeon).", "DD-RSH-CAM band edges of the host in our DFT code (14 atoms): 176 s on 8 vCPUs (Intel Xeon).", "HSE06 single point of a reference in our DFT code (12 atoms): 20 s on 8 vCPUs (AMD EPYC).", "r²SCAN single point, with a search for lower states, in our DFT code, 3 runs (70 to 71 atoms): 35 to 82 s each on 8 vCPUs (AMD EPYC, Intel Xeon).", "r²SCAN single point of a reference in our DFT code (12 atoms): 4 s on 8 vCPUs (AMD EPYC)."]}